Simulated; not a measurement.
{"formula": "Cu3PSe2S2", "space_group": "Pmn2_1", "property": "Pockels effect", "method": {"name": "r²SCAN perturbation theory for χ⁽²⁾, the Raman tensors, the Born charges and the vibrations at Γ, in a clamped cell at 0 K and at low optical frequency", "program": "The DFT code, with our own scripts for combining those by Veithen, Gonze and Ghosez's formula", "known_error": "In our tests on three crystals whose gaps in r²SCAN are under 1.5 eV, CdSe's r was 0.9 times the measured one, GaAs's 1.4 times, and CuCl's had the wrong sign."}, "notes": ["r is in Voigt's notation, with x, y and z along a, b and c. Symmetry gives the entries that aren't listed, and all change sign in the inverted crystal.", "Each largest value is over all polarisations of the light and directions of the field. The field's sense, which isn't given, is the one that makes r positive, and its parts' signs follow that.", "A field E changes the refractive index n by −n³rE/2.", "Copper's filled 3d levels lie too high in r²SCAN, which often makes the gap far too narrow, so the electrons' response may be several times too large.", "The remaining notes are on the crystal's structure and ground state.", "r²SCAN puts Cu's and Ag's filled d levels too high, so such a compound's gap is typically 0.6 to 1.1 eV too narrow, and can close."], "values": {"largest_r_pm_per_V": 4.45, "largest_n3r_pm_per_V": 152, "largest_n3r_over_the_permittivity_along_the_field_pm_per_V": 12.9, "of_the_largest_r": {"light_polarised": "along c", "field": "along c", "electrons_part_pm_per_V": 4.03, "ions_part_pm_per_V": 0.42, "clamped_permittivity_along_the_field": 11.8, "vibrations_that_give_most": [{"frequency_cm-1": 295, "part_pm_per_V": 0.41, "kinetic_energy": "79% on S and 15% on Cu"}, {"frequency_cm-1": 201, "part_pm_per_V": 0.31, "kinetic_energy": "69% on Se and 30% on Cu"}, {"frequency_cm-1": 172, "part_pm_per_V": -0.28, "kinetic_energy": "52% on Cu and 42% on Se"}]}, "r_pm_per_V": {"r33": 4.45, "r23": -1.52, "r13": -1.17, "r42": -1.11, "r51": -0.79}, "electrons_parts_pm_per_V": {"r33": 4.03, "r23": -1.16, "r13": -0.49, "r42": -1.14, "r51": -0.45}, "ions_parts_pm_per_V": {"r33": 0.42, "r23": -0.37, "r13": -0.68, "r42": 0.02, "r51": -0.34}, "refractive_indices_for_light_polarised": {"along a": 3.109, "along b": 3.219, "along c": 3.245}}, "structure": {"cell": {"a": 7.371, "b": 6.509, "c": 6.238}, "sites": [["Cu", "2a", 0, 0.1721, 0], ["Cu", "4b", 0.2476, 0.3406, 0.4621], ["P", "2a", 0, 0.8188, 0.492], ["Se", "2a", 0, 0.1435, 0.6127], ["Se", "2a", 0, 0.8241, 0.1311], ["S", "4b", 0.2348, 0.6623, 0.6016]], "relaxed_in": "r²SCAN", "starting_structure": "a calculated one from the Materials Project"}, "ground_state": {"method": "r²SCAN", "program": "dft", "energy_above_hull_meV_per_atom": 19, "magnetic_order": "none"}, "notes_on_the_results": {"notes": ["The electrons' response keeps r²SCAN's own gap, which is about 0.8 eV on its k-mesh, though a mesh can miss the band edges. The cell is clamped, as above its acoustic resonances, so the part that a piezoelectric strain adds is left out.", "The product n³r is largest for about the same light and field as r.", "The ratio of n³r to the clamped permittivity along the field is largest for about the same light and field as r."]}, "run_times": {"this_property": ["r²SCAN DFPT Raman tensors and χ⁽²⁾ with their ground state (16 atoms, 48 k-points, 900-point k-mesh for the density and further k-points of its own for the field's response): 24 min on 16 vCPUs (AMD EPYC).", "r²SCAN DFPT Γ-point phonons, permittivity and Born charges with their ground state (16 atoms, 96 k-points, 504-point k-mesh for the density and further k-points of its own for the field's response): 4.5 min on 16 vCPUs (AMD EPYC).", "Together these used 7.6 vCPU-hours."]}}